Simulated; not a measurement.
{"material": "amorphous Al₆₆Ca₂₀Si₁₄ oxynitride with 17% N", "family": "silicate glasses and oxynitrides", "design": {"base": "Al", "second": "Si", "second_percent": 14, "third": "Ca", "third_percent": 20, "fourth": null, "fourth_percent": 0, "nitrogen": 17}, "nominal_atomic_percent": {"Al": 28.03, "Ca": 8.49, "N": 9.78, "O": 47.75, "Si": 5.95}, "method": "One cell of this glass, which learned potentials quenched from the melt and DFT then relaxed. One cell's values scatter about the glass's. Springs kept the hot anions from pairing. So fast a quench leaves more disorder than a real glass has, and the composition may really crystallise or unmix. VASP then calculated the cells in r²SCAN+rVV10 at one k-point, without spin. A cell counts as relaxed if no force is over 0.15 eV/Å. A learned potential proposes how the ions follow a strain or a field, and directions in which it slides are pinned. That can leave one cell's modulus a fifth too high. The moduli are Voigt's averages, an upper bound. Neighbours are counted within 1.32 times the cation's usual distance to its three nearest anions, and their means are over the cations. The mean bond length averages each kind of bond's median. The formation energy is from the elements' crystals and molecules, whose runs had their own cutoff and k-meshes, with no correction. The electrons' responses are plain r²SCAN's. The spectrum is of independent electrons on a finer mesh, with the empty bands raised by HSE06's shift. Tauc's line is fitted where α is 30,000 to 200,000 per cm, and no gap is given where it ends well below the cells' lowest transitions. The index is at 633 nm, from ε∞ in a finite field, with that spectrum's dispersion.", "check_against_measurements": {"summary": "Against measurements on dense films and bulk glasses of oxides and oxynitrides, this method's mean error, and its root-mean-square error in a change, were: density 1% low and 5% (45 cases); Young's modulus 18% low and 21% (29 cases); index 1% high and 3% (34 cases); dielectric constant κ 3% low and 37% (76 cases); Tauc gap 13% low and 23% (31 cases, and 1 with no value). Over amorphous materials of all sorts, they were 1% high and 2% for 50 bond lengths, and 1% high and 13% for 53 coordination numbers. No formation energy or thermal conductivity was compared.", "properties": {"density": {"bar": "met", "least_change_taken_as_resolved": "12%"}, "Young's modulus": {"bar": "missed, with an error in a change of 21% (23% among films), against a bar of 11% and 64% for predicting no change", "least_change_taken_as_resolved": "26%"}, "refractive index": {"bar": "missed, with an error in a change of 4.1% among films, against a bar of 3.5% and 19% for predicting no change", "least_change_taken_as_resolved": "7%"}, "dielectric constant κ": {"bar": "missed, with an error in a change of 37% (45% among films), against a bar of 15% and 90% for predicting no change", "least_change_taken_as_resolved": "57%"}, "Tauc gap": {"bar": "missed, with an error in a change of 23%, against a bar of 9% and 39% for predicting no change", "least_change_taken_as_resolved": "26%"}, "mean bond length": {"bar": "missed, with an error in a change of 2.7% among films, against a bar of 2% and 22% for predicting no change", "least_change_taken_as_resolved": "4%"}, "mean coordination number": {"bar": "missed, with an error in a change of 13% (15% among films), against a bar of 10% and 69% for predicting no change", "least_change_taken_as_resolved": "17%"}}}, "atoms_in_the_cell": {"Al": 27, "Ca": 8, "N": 9, "O": 47, "Si": 6}, "density_g_per_cm3": 3.02, "youngs_modulus_gpa": 129.198, "mean_coordination": 4.537, "mean_bond_length_angstrom": 1.941, "formation_energy_ev_per_atom": -2.894, "static_dielectric_constant": 9.874, "refractive_index": 1.74, "tauc_gap_ev": 5.311, "bulk_modulus_gpa": 82.358, "shear_modulus_gpa": 52.157, "electronic_dielectric_constant": 2.97, "hse06_gap_between_levels_at_gamma_ev": 4.731, "failures": [], "structure_from_the_learned_potential": {"cubic_cell_side_angstrom": 10.501, "positions_angstrom": {"Al": [[2.765, 1.414, 7.304], [9.165, 7.283, 4.811], [6.772, 6.77, 6.388], [1.364, 6.167, 3.419], [7.021, 8.861, 9.507], [9.216, 9.18, 0.404], [1.669, 0.971, 2.122], [8.39, 1.467, 9.423], [7.126, 3.527, 6.813], [4.026, 7.626, 4.705], [0.418, 5.366, 10.317], [1.007, 3.704, 2.03], [5.282, 8.782, 7.43], [6.232, 5.896, 8.879], [8.165, 6.304, 0.692], [9.814, 4.384, 4.466], [1.449, 2.202, 4.791], [9.26, 2.082, 1.944], [0.542, 9.054, 2.903], [0.388, 6.534, 7.54], [4.54, 1.882, 1.654], [9.076, 1.633, 5.18], [2.244, 8.946, 7.593], [5.893, 1.173, 7.575], [4.3, 2.591, 5.064], [4.149, 7.609, 9.934], [6.76, 3.319, 10.267]], "Ca": [[10.079, 10.247, 7.469], [4.334, 4.883, 1.934], [4.264, 10.486, 10.047], [5.688, 9.019, 2.208], [1.279, 1.812, 9.805], [3.679, 4.261, 8.211], [10.413, 3.49, 7.355], [6.863, 2.707, 3.714]], "N": [[1.03, 4.044, 5.159], [8.548, 3.398, 5.522], [7.038, 2.433, 8.514], [9.54, 8.86, 3.914], [6.471, 5.157, 7.25], [0.409, 9.109, 0.979], [3.028, 1.272, 5.432], [1.656, 10.336, 3.513], [8.69, 1.168, 3.432]], "O": [[5.683, 10.18, 6.278], [8.455, 10.155, 9.558], [5.489, 0.509, 1.367], [3.778, 8.494, 8.381], [3.673, 4.117, 5.759], [6.478, 7.589, 8.243], [1.114, 3.815, 0.283], [7.469, 6.456, 4.674], [2.958, 1.333, 0.967], [4.287, 1.551, 8.154], [6.403, 4.66, 2.951], [5.056, 6.819, 3.426], [8.137, 9.705, 1.685], [10.346, 5.343, 8.685], [2.029, 5.734, 7.137], [4.084, 9.267, 3.964], [6.99, 9.733, 4.039], [5.867, 2.4, 5.962], [0.198, 1.412, 5.758], [1.64, 7.643, 2.545], [9.893, 1.695, 8.632], [4.608, 2.581, 3.311], [9.721, 5.723, 0.992], [8.126, 2.36, 0.533], [9.702, 6.54, 6.289], [5.126, 7.548, 6.088], [3.129, 8.55, 0.542], [7.14, 5.119, 10.22], [0.184, 1.39, 1.253], [2.628, 9.028, 5.873], [10.152, 6.058, 3.848], [8.317, 7.79, 10.22], [6.039, 10.086, 8.588], [2.113, 4.99, 2.438], [1.648, 6.65, 10.429], [7.736, 8.387, 6.203], [4.571, 5.941, 9.61], [7.263, 6.953, 2.071], [5.612, 8.413, 0.017], [2.617, 6.381, 4.721], [2.0, 2.857, 7.886], [9.84, 3.579, 2.792], [1.927, 0.094, 8.11], [8.153, 0.453, 6.177], [5.193, 3.197, 0.595], [0.731, 8.208, 7.912], [1.747, 2.457, 3.068]], "Si": [[8.45, 9.984, 3.24], [2.301, 5.017, 5.698], [6.587, 6.194, 3.311], [7.144, 9.785, 5.654], [2.869, 10.148, 4.659], [1.636, 7.96, 0.86]]}}, "structure_relaxed_by_dft": {"cubic_cell_side_angstrom": 10.484, "positions_angstrom": {"Al": [[2.765, 1.409, 7.301], [9.135, 7.284, 4.815], [6.758, 6.749, 6.382], [1.356, 6.164, 3.412], [7.02, 8.843, 9.483], [9.208, 9.165, 0.396], [1.671, 0.975, 2.122], [8.375, 1.46, 9.403], [7.112, 3.52, 6.81], [4.009, 7.622, 4.702], [0.43, 5.357, 10.304], [0.998, 3.698, 2.03], [5.276, 8.764, 7.417], [6.231, 5.888, 8.87], [8.166, 6.293, 0.694], [9.789, 4.389, 4.471], [1.444, 2.202, 4.785], [9.234, 2.08, 1.942], [0.538, 9.04, 2.894], [0.378, 6.521, 7.534], [4.542, 1.881, 1.644], [9.054, 1.635, 5.175], [2.243, 8.921, 7.581], [5.892, 1.169, 7.562], [4.299, 2.583, 5.057], [4.144, 7.59, 9.922], [6.751, 3.316, 10.246]], "Ca": [[10.057, 10.222, 7.443], [4.309, 4.882, 1.912], [4.264, 10.465, 10.029], [5.674, 9.008, 2.195], [1.269, 1.801, 9.792], [3.692, 4.24, 8.206], [10.398, 3.481, 7.36], [6.852, 2.717, 3.707]], "N": [[1.024, 4.036, 5.158], [8.529, 3.397, 5.514], [7.029, 2.431, 8.501], [9.523, 8.855, 3.913], [6.453, 5.142, 7.243], [0.418, 9.101, 0.969], [3.023, 1.269, 5.43], [1.649, 10.32, 3.51], [8.662, 1.168, 3.43]], "O": [[5.655, 10.164, 6.262], [8.443, 10.136, 9.535], [5.502, 0.516, 1.345], [3.772, 8.475, 8.371], [3.67, 4.105, 5.752], [6.473, 7.575, 8.225], [1.116, 3.805, 0.281], [7.444, 6.445, 4.665], [2.961, 1.326, 0.963], [4.285, 1.551, 8.146], [6.388, 4.656, 2.923], [5.036, 6.813, 3.414], [8.129, 9.69, 1.675], [10.321, 5.331, 8.681], [2.02, 5.72, 7.14], [4.082, 9.261, 3.949], [6.968, 9.711, 4.024], [5.86, 2.391, 5.957], [0.193, 1.401, 5.743], [1.644, 7.635, 2.54], [9.881, 1.681, 8.613], [4.606, 2.566, 3.305], [9.728, 5.717, 1.005], [8.113, 2.358, 0.528], [9.668, 6.52, 6.29], [5.116, 7.535, 6.077], [3.145, 8.537, 0.559], [7.142, 5.11, 10.207], [0.182, 1.396, 1.263], [2.634, 9.002, 5.861], [10.131, 6.061, 3.854], [8.314, 7.77, 10.197], [6.04, 10.071, 8.566], [2.104, 4.987, 2.429], [1.661, 6.642, 10.406], [7.723, 8.37, 6.181], [4.573, 5.924, 9.604], [7.264, 6.954, 2.066], [5.609, 8.4, 0.011], [2.604, 6.37, 4.721], [1.998, 2.852, 7.878], [9.819, 3.569, 2.8], [1.928, 0.085, 8.099], [8.124, 0.461, 6.166], [5.18, 3.199, 0.584], [0.725, 8.193, 7.898], [1.749, 2.459, 3.066]], "Si": [[8.432, 9.971, 3.233], [2.296, 5.005, 5.698], [6.569, 6.191, 3.296], [7.12, 9.768, 5.641], [2.865, 10.137, 4.648], [1.642, 7.954, 0.859]]}}, "run_times": ["melt and quench on the learned potential PET-MAD-S 1.6 (with VASP's single points, to correct its pressure), 6 runs (97 to 101 atoms): 5,761 to 8,558 s each on 4 vCPUs (AMD EPYC).", "r²SCAN+rVV10 relaxation in VASP, 6 runs (97 to 101 atoms): 325 to 414 s each on 16 vCPUs (AMD EPYC).", "r²SCAN response to a field in VASP, 4 runs (97 to 101 atoms): 687 to 1,622 s each on 16 vCPUs (AMD EPYC, Intel Xeon).", "r²SCAN+rVV10 force constants in VASP, 4 runs (97 to 101 atoms): 472 to 780 s each on 16 vCPUs (AMD EPYC, Intel Xeon).", "r²SCAN+rVV10 elastic constants in VASP, 6 runs (97 to 101 atoms): 650 to 939 s each on 16 vCPUs (AMD EPYC, Intel Xeon).", "HSE06 levels in VASP, 4 runs (97 to 101 atoms): 129 to 387 s each on 16 vCPUs (AMD EPYC, Intel Xeon).", "r²SCAN optical spectrum in VASP, 4 runs (97 to 101 atoms): 566 to 688 s each on 16 vCPUs (AMD EPYC, Intel Xeon)."]}